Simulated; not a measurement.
{"material": "amorphous Ta₆₄Nb₁₆Ti₁₃La₇ oxide", "family": "optical oxide films and glasses", "design": {"base": "Ta", "second": "Ti", "second_percent": 13, "third": "Nb", "third_percent": 16, "fourth": "La", "fourth_percent": 7}, "nominal_atomic_percent": {"La": 2.08, "Nb": 4.75, "O": 70.28, "Ta": 19.02, "Ti": 3.86}, "method": "The learned potential PET-MAD-S 1.6 cooled 6 melts of about 101 atoms (starting temperature 4000 to 4300 K) at 89 to 95 K/ps, with its pressure corrected to DFT's, to 45% of their starting temperature, and then to 300 K in a few ps. r²SCAN+rVV10 then relaxed each glass's atoms and volume at 0 K. Springs kept the hot anions from pairing. So fast a quench leaves more disorder than a real glass has, and the composition may really crystallise or unmix. VASP then calculated the cells in r²SCAN+rVV10 at one k-point, without spin. A cell counts as relaxed if no force is over 0.15 eV/Å. A learned potential proposes how the ions follow a strain or a field, and directions in which it slides are pinned. That can leave one cell's modulus a fifth too high. The moduli are Voigt's averages, an upper bound. Neighbours are counted within 1.32 times the cation's usual distance to its three nearest anions, and their means are over the cations. The mean bond length averages each kind of bond's median. The formation energy is from the elements' crystals and molecules, whose runs had their own cutoff and k-meshes, with no correction. The electrons' responses are plain r²SCAN's. The spectrum is of independent electrons on a finer mesh, with the empty bands raised by HSE06's shift. Tauc's line is fitted where α is 30,000 to 200,000 per cm, and no gap is given where it ends well below the cells' lowest transitions. The index is at 633 nm, from ε∞ in a finite field, with that spectrum's dispersion.", "check_against_measurements": {"summary": "Against measurements on dense films and bulk glasses of oxides and oxynitrides, this method's mean error, and its root-mean-square error in a change, were: density 1% low and 5% (45 cases); Young's modulus 18% low and 21% (29 cases); index 1% high and 3% (34 cases); dielectric constant κ 3% low and 37% (76 cases); Tauc gap 13% low and 23% (31 cases, and 1 with no value). Over amorphous materials of all sorts, they were 1% high and 2% for 50 bond lengths, and 1% high and 13% for 53 coordination numbers. No formation energy or thermal conductivity was compared.", "properties": {"density": {"bar": "met", "least_change_taken_as_resolved": "12%"}, "Young's modulus": {"bar": "missed, with an error in a change of 21% (23% among films), against a bar of 11% and 64% for predicting no change", "least_change_taken_as_resolved": "26%"}, "refractive index": {"bar": "missed, with an error in a change of 4.1% among films, against a bar of 3.5% and 19% for predicting no change", "least_change_taken_as_resolved": "7%"}, "dielectric constant κ": {"bar": "missed, with an error in a change of 37% (45% among films), against a bar of 15% and 90% for predicting no change", "least_change_taken_as_resolved": "57%"}, "Tauc gap": {"bar": "missed, with an error in a change of 23%, against a bar of 9% and 39% for predicting no change", "least_change_taken_as_resolved": "26%"}, "mean bond length": {"bar": "missed, with an error in a change of 2.7% among films, against a bar of 2% and 22% for predicting no change", "least_change_taken_as_resolved": "4%"}, "mean coordination number": {"bar": "missed, with an error in a change of 13% (15% among films), against a bar of 10% and 69% for predicting no change", "least_change_taken_as_resolved": "17%"}}}, "density_g_per_cm3": {"mean": 6.565, "standard_error": 0.1, "cells": 6}, "youngs_modulus_gpa": {"mean": 79.688, "standard_error": 4.884, "cells": 6}, "refractive_index": {"mean": 2.156, "standard_error": 0.014, "cells": 4}, "static_dielectric_constant": {"mean": 23.099, "standard_error": 1.437, "cells": 4}, "tauc_gap_ev": {"mean": 4.422, "standard_error": 0.02, "cells": 4}, "mean_coordination": {"mean": 5.744, "standard_error": 0.057, "cells": 6}, "mean_bond_length_angstrom": {"mean": 2.001, "standard_error": 0.003, "cells": 6}, "formation_energy_ev_per_atom": {"mean": -3.081, "standard_error": 0.006, "cells": 6}, "reuss_lower_bound_on_youngs_modulus_gpa": 61.085, "neighbours": {"La": {"O": {"number": 7.667, "median_distance_angstrom": 2.488}}, "Nb": {"O": {"number": 5.379, "median_distance_angstrom": 1.938}}, "O": {"La": {"number": 0.216, "median_distance_angstrom": 2.488}, "Nb": {"number": 0.366, "median_distance_angstrom": 1.938}, "Ta": {"number": 1.547, "median_distance_angstrom": 1.965}, "Ti": {"number": 0.298, "median_distance_angstrom": 1.912}}, "Ta": {"O": {"number": 5.73, "median_distance_angstrom": 1.965}}, "Ti": {"O": {"number": 5.292, "median_distance_angstrom": 1.912}}}, "spectrum": {"note": "Near and below the gap it includes the defect states that so fast a quench leaves.", "photon_energy_ev": [3.4, 3.9, 4.4, 4.9, 5.4, 5.9, 6.4, 6.9, 7.4], "epsilon_2": [0.0, 0.0, 0.023, 0.691, 2.611, 4.495, 5.573, 5.836, 5.636]}, "notes_on_the_results": {"remarks": ["HSE06's highest filled and lowest empty levels at Γ, which may be a defect's, lie 4.39, 4.39, 4.36, 4.60 eV apart in the cells. It puts the six levels on each side of the gap 1.11 eV further apart, on average, than r²SCAN does.", "Tauc's line is fitted to the cells' mean r²SCAN spectrum of independent electrons, raised by that much, where α is 30,000 to 200,000 cm⁻¹. α first reaches 10,000 cm⁻¹ at 4.60 eV and 100,000 cm⁻¹ at 5.05 eV.", "The cells' own indices are 2.149, 2.122, 2.162, 2.190, and those cells' mean density is 6.673 g/cm³."]}, "run_times": ["melt and quench on the learned potential PET-MAD-S 1.6 (with VASP's single points, to correct its pressure), 6 runs (101 atoms): 7,502 to 13,390 s each on 4 vCPUs (AMD EPYC).", "r²SCAN+rVV10 relaxation in VASP, 6 runs (101 atoms): 641 to 2,567 s each on 16 vCPUs (AMD EPYC, Intel Xeon).", "r²SCAN response to a field in VASP, 4 runs (101 atoms): 4,491 to 5,390 s each on 16 vCPUs (AMD EPYC, Intel Xeon).", "r²SCAN+rVV10 force constants in VASP, 4 runs (101 atoms): 670 to 1,999 s each on 16 vCPUs (Intel Xeon).", "r²SCAN+rVV10 elastic constants in VASP, 6 runs (101 atoms): 1,033 to 2,485 s each on 16 vCPUs (AMD EPYC, Intel Xeon).", "HSE06 levels in VASP, 4 runs (101 atoms): 321 to 434 s each on 16 vCPUs (AMD EPYC).", "r²SCAN optical spectrum in VASP, 4 runs (101 atoms): 1,030 to 1,432 s each on 16 vCPUs (AMD EPYC).", "r²SCAN response to a field in VASP (again, by damped steps, as the Born charges had missed their sum rule) (101 atoms): 2,950 s on 16 vCPUs (Intel Xeon)."]}